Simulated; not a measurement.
{"formula": "Li3CaP2", "space_group": "Immm", "property": "relaxed structure and formation energy", "method": {"name": "r²SCAN", "program": "dft", "known_error": "On compounds other than oxides and halides in our tests, it missed measured formation enthalpies by 0.06 eV per atom and volumes by 1.6% on average. Its competing phases and elements may have used any of our builds. Put on one zero, their energies agreed within 0.13 meV per atom in nine of ten, but about one magnetic run in fifty ended in another state."}, "notes": ["A learned potential took the relaxation's first steps, and DFT finished it. No distortion of lower symmetry was looked for, except any that an order of spins or orbitals brings, so the crystal may be unstable against one.", "The hull is built from a list of measured and predicted phases of these elements, in the same method. Most of those were relaxed by a learned potential and then loosely by DFT, which in a few left the potential's cell as it was.", "A label such as Li1 counts that element's sites, in the structure's order.", "The formation energy is relative to bcc Li, fcc Ca and black P (measured enthalpies usually start from red P or else from white P, which lies higher).", "Our list of phases has no other structure of this formula, so none was compared.", "The gap in r²SCAN is typically 20 to 30% too narrow, by our tests."], "structure": {"cell": {"a": 4.115, "b": 7.631, "c": 13.065}, "sites": [["Li", "4g", 0, 0.3367, 0], ["Li", "8l", 0, 0.1847, 0.3376], ["Ca", "4i", 0, 0, 0.139], ["P", "4h", 0, 0.3535, 0.5], ["P", "4j", 0.5, 0, 0.3084]], "relaxed_in": "r²SCAN", "before_relaxation": {"source": "a calculated one from the Alexandria database", "space_group": "Immm", "cell": {"a": 4.129, "b": 7.638, "c": 13.086}, "sites": [["Li", "4g", 0, 0.3373, 0], ["Li", "8l", 0, 0.1863, 0.3366], ["Ca", "4i", 0, 0, 0.1386], ["P", "4h", 0, 0.3529, 0.5], ["P", "4j", 0.5, 0, 0.3081]]}}, "values": {"formation_energy_eV_per_atom": -0.926, "energy_above_hull_meV_per_atom": 46, "cohesive_energy_eV_per_atom": 3.19, "band_gap_eV": 1.16, "gap_is_direct": false, "least_direct_gap_eV": 1.41, "density_g_per_cm3": 1.99, "volume_Å3_per_atom": 17.1, "magnetic_order": "none", "dimensions_of_bonding": 3, "is_polar": false, "nearest_neighbours_Å": {"P–P": 2.24, "Li–P": 2.48, "Li–Li": 2.49, "Li–Ca": 2.95}, "neighbours": {"Li1": "5 Li (1 at 2.49 and 4 at 2.96 Å), 4 P (2 at 2.52 and 2 at 2.80 Å) and 2 Ca at 3.15 Å", "Li2": "4 P (1 at 2.48, 2 at 2.52 and 1 at 3.07 Å), 3 Li (1 at 2.82 and 2 at 2.96 Å) and 3 Ca (1 at 2.95 and 2 at 3.18 Å) [LiP₄ tetrahedron, uneven bonds, angles 97 to 115°]", "Ca": "8 Li (2 at 2.95, 2 at 3.15 and 4 at 3.18 Å) and 6 P (4 at 2.96 and 2 at 3.02 Å)", "P1": "1 P at 2.24 Å, 4 Li (2 at 2.48 and 2 at 2.52 Å) and 4 Ca at 2.96 Å", "P2": "8 Li (4 at 2.52, 2 at 2.80 and 2 at 3.07 Å) and 2 Ca at 3.02 Å"}, "shortest_distances_of_other_pairs_Å": {"Ca–Ca": 3.63}, "lowest_mixture_of_other_formulas": [{"formula": "Li4Ca3P4", "space_group": "Immm", "share_of_atoms": 0.516, "formation_energy_eV_per_atom": -1.098, "structure_is_from": "OQMD"}, {"formula": "Li3P", "space_group": "P6_3/mmc", "share_of_atoms": 0.417, "formation_energy_eV_per_atom": -0.799, "structure_is_from": "the Materials Project"}, {"formula": "Ca5P8", "space_group": "C2/m", "share_of_atoms": 0.068, "formation_energy_eV_per_atom": -1.081, "structure_is_from": "the Materials Project"}], "energy_above_that_mixture_meV_per_atom": 46}, "notes_on_the_results": {"notes": ["Through its 4 P, Li1 shares edges with 5 Li and 2 Ca, and corners with 10 Li (Li–P–Li 97 to 155°) and 8 Ca. Through its 4 P, Li2 shares edges with 5 Li and 3 Ca, and corners with 14 Li (Li–P–Li 97 to 163°) and 4 Ca. Through its 6 P, Ca shares faces with 3 Ca, edges with 8 Li and 2 Ca, and corners with 16 Li.", "No moments survive from a start with parallel spins.", "The band gap is indirect, from a point near k = (0, 0.4, 0) to the zone-boundary point k = (0.5, 0.5, 0). The least direct gap lies at a point near k = (0, 0.4, 0). Here k is in the reciprocal axes of the conventional cell."]}, "run_times": {"relaxation_and_ground_state": ["The learned potential PET-MAD, first guess at the structure, which DFT may not use (12 atoms): 11 s on 4 vCPUs (Intel Xeon).", "r²SCAN single point, 2 runs (12 atoms): 10 s (225 k-points) and 12 s (48 k-points, spin-polarised) on 4 vCPUs (Intel Xeon).", "r²SCAN relaxation (12 atoms, 48 k-points, 6 steps): 11 s on 4 vCPUs (Intel Xeon).", "r²SCAN single point with band energies, 2 runs (12 atoms, 48 k-points): 10 s (bands at 19 k-points) and 14 s (bands at 65 k-points) on 4 vCPUs (Intel Xeon).", "Together these used 4.5 vCPU-minutes."]}}